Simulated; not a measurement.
{"film": "amorphous In–Ga–Zn oxide (In:Ga:Zn = 3:2:1)", "defect": "an oxygen vacancy", "method": "Plane-wave PAW DFT in VASP 6.6.1, with the potentials In_d, Ga_d_GW, Zn, O and H, at 450 eV, in a periodic amorphous cell of about 72 metal atoms, made self-consistent at the one k-point (¼, ¼, ¼). Each run begins with a rough one in PBEsol, which in a charged cell gives a BRMIX warning, as it starts from neutral atoms. Every run is a single point at a structure that r²SCAN relaxed in our DFT code, in a cell that a learned potential had quenched. A defect's structure is a minimum from a search about one site. It needn't be the lowest there, nor its charge the stable one. The cell has one defect for about 100 O, and a uniform background cancels any charge. Its O are matched to the perfect film's by the least movement, which also names any vacant site, and a distance from the defect is from the nearest of that site and its H. r²SCAN and LAK are meta-GGAs, and HSE06 is a screened hybrid. A quadrupole coupling, as NMR sees it, is C_Q = eQV_zz/h, where V_zz is the largest principal value in size of the electric field gradient at the nucleus, with the atoms at rest and no spin. η is that tensor's asymmetry, from 0 to 1, and near 1 the sign of C_Q means little. Q is 2.85783 for ²H, −25.58 for ¹⁷O, 772 for ¹¹⁵In, 107 for ⁷¹Ga and 122 for ⁶⁷Zn, in mb (Pyykkö, Mol. Phys. 116, 1328, 2018), the last good to 8%. The cores are frozen, so their polarisation is left out. The atoms described are any H, any hydroxyl's O, the nearest metal to any H on metal and, where electrons are trapped, the nearby metal or pair of metals whose spheres gain most s electrons in r²SCAN. Beside an H, those must also match the metals that hold the electrons in our DFT code. If that leaves no O or no metal, the most changed one is added, which is that within 4 Å whose 1s level the defect moves most, up or down. In, Ga and Zn count as bonded to O within 2.65, 2.35 and 2.5 Å, and to H within 2.45, 2.2 and 2.25, and H to O within 1.3.", "film's_making": "The film is modelled by 8 cubic, periodic and stoichiometric cells of 174 atoms, with no surface and no hydrogen of their own. A learned potential cooled each from a melt, at 10 K/ps from 1,900 to 700 K, at no pressure. r²SCAN relaxed the cells to zero pressure, though a cube keeps a shear stress of about 1 GPa, and aged them: it put a vacancy (neutral, and +2) or a proton at each O, or a hydride beside each metal atom, relaxed, undid that and relaxed again, and kept any form that was over 0.04 eV lower with no O–O or metal–metal bond. A wider search can still find lower ones. A sputtered or ALD film isn't made so, and its structure may differ.", "known_errors": "Against PySCF's r²SCAN with all electrons in 11 small molecules, the gradients at In, Ga and Zn were on average 10 to 12% too small with the usual potentials, and 2 to 4% with semicore ones, which free the next s and p shells. With either they were about 4% too small at O, and 3% too large at H. In four cells of amorphous InGaZnO₄, semicore potentials raised In's by 10%, Ga's by 9% and Zn's by 4%. No value here is corrected for that. In five defects' cells with the usual potentials, a cutoff of 600 eV or four k-points moved an element's in r²SCAN by under 1% on average. No larger cell was tried, and no second code has repeated a film.", "lab_check": "Against seven measured couplings of Zn, Ga and O in crystalline oxides and hydroxides, r²SCAN's median miss was 20%, which misses our bar of 15%, LAK's 20% and HSE06's 18%. r²SCAN's were 20 to 26% too small at three Ga, 43% at the one Zn, and up to 17% too large at three O. With semicore potentials, which we tried afterwards, its median miss was 18%. We found none at In or H, or in a film.", "series": "Quadrupole couplings: oxygen vacancies in amorphous In–Ga–Zn oxide (In:Ga:Zn = 3:2:1)", "cell": {"name": "cell 3, site 129", "atoms_with_no_defect": "In36 Ga24 Zn12 O102", "side_Å": 12.99, "film's_density_g/cm³": 6.15}, "charge": "+2", "metals_about_the_vacant_site_in_the_perfect_film": "InGa2", "atoms_within_4_Å_of_the_defect_or_described_below,_by_their_numbers_in_this_cell,_xyz_in_Å": "the vacant site: 0.00 0.00 0.00; O 149: 0.44 -1.20 -1.42; O 101: 0.33 1.43 1.30; In 6: -1.19 -1.94 -0.12; Ga 47: -1.29 0.76 1.75; Ga 56: 0.77 0.53 -2.17; O 90: -0.02 1.97 -1.44; O 109: -2.42 -0.55 0.88; O 79: 2.37 -1.19 0.60; In 34: 2.33 0.66 1.51; O 119: -0.17 -2.64 1.52; O 141: -0.98 -0.34 3.20; O 166: 2.74 1.94 -0.15; In 12: 1.02 3.23 0.26; In 2: 2.70 -1.59 -1.43; O 88: -2.04 -1.96 -2.05; Zn 60: -2.06 2.23 -1.80; Ga 48: 0.25 -1.76 3.08; O 165: 2.52 0.21 -2.66; O 110: -2.74 1.93 1.55; In 23: -0.35 -2.00 -3.30; O 130: 0.12 0.07 -3.94; Zn 61: -3.92 0.64 0.23", "about_this_form": ["The film doesn't go back once this defect is undone, so its changes include a lasting rearrangement."], "nuclei": [{"nucleus": "¹⁷O of atom 166", "is": "the most changed O within 4 Å", "neighbours_(and_how_many_O_each_metal_has)": "Ga at 1.82 Å (4 O), In at 2.13 Å (6 O), In at 2.19 Å (6 O)", "from_the_defect_Å": 3.36, "in_the_perfect_film": "Ga at 1.90 Å (4 O), Ga at 1.99 Å (4 O), In at 2.26 Å (6 O), In at 2.41 Å (6 O)", "moved_from_there_Å": 0.26, "in_the_perfect_film_in_r²SCAN": {"C_Q_MHz": -4.01, "η": 0.56}, "C_Q_MHz": {"r²SCAN": 5.27, "LAK": 4.94, "HSE06": 5.52}, "η": {"r²SCAN": 0.99, "LAK": 1.0, "HSE06": 0.98}}, {"nucleus": "¹¹⁵In of atom 6", "is": "the most changed metal within 4 Å", "neighbours": "O at 2.05, 2.11, 2.11, 2.22 and 2.26 Å; nearest metal Ga at 2.91 Å", "from_the_defect_Å": 2.28, "in_the_perfect_film": "O at 2.06, 2.07, 2.13, 2.14 and 2.17 Å; nearest metal Ga at 3.11 Å", "moved_from_there_Å": 0.33, "in_the_perfect_film_in_r²SCAN": {"C_Q_MHz": 148, "η": 0.63}, "C_Q_MHz": {"r²SCAN": -260, "LAK": -256, "HSE06": -276}, "η": {"r²SCAN": 0.98, "LAK": 0.97, "HSE06": 0.97}}], "other_atoms_within_4_Å": {"columns": "the atom (and its neighbours), its distance from the defect in Å, C_Q in MHz in the perfect film in r²SCAN, the same here in r²SCAN, LAK and HSE06, and η here in r²SCAN", "rows": ["O 149 (In3Ga, was In4) 1.91 -1.58 -2.52 -2.44 -2.57 0.74", "O 101 (In2Ga) 1.96 3.64 5.52 5.12 5.78 0.90", "Ga 47 (4 O, was 5 O) 2.30 12.1 29.5 29.6 30.6 0.21", "Ga 56 (4 O) 2.36 -28.8 -26.8 -26.9 -28.2 0.45", "O 90 (InGaZn2) 2.44 -2.65 -3.89 -3.75 -4.01 0.68", "O 109 (In2GaZn) 2.64 2.55 -3.24 -3.16 -3.32 0.62", "O 79 (In2Ga) 2.72 6.06 5.53 5.17 5.74 0.34", "In 34 (6 O) 2.85 221 -212 -210 -221 0.33", "O 119 (In2Ga) 3.05 5.21 6.34 5.94 6.61 0.60", "O 141 (InGa2) 3.36 5.36 5.54 5.18 5.76 0.54", "In 12 (6 O) 3.39 -134 -81 -80 -86 0.38", "In 2 (5 O) 3.45 154 220 217 232 0.30", "O 88 (In2Ga) 3.50 4.93 4.41 4.02 4.64 0.52", "Zn 60 (4 O) 3.53 24.6 23.4 23.7 23.8 0.68", "Ga 48 (4 O) 3.56 18.5 -17.6 -17.6 -18.2 0.77", "O 165 (In2Ga) 3.67 5.04 2.90 2.77 2.98 0.91", "O 110 (Ga2Zn2, was Ga2Zn) 3.69 5.66 2.81 2.69 2.87 0.37", "In 23 (6 O) 3.88 -170 178 177 187 0.58", "O 130 (In3Ga, was In3) 3.94 5.72 -1.95 -1.80 -2.07 0.34", "Zn 61 (4 O) 3.98 27.1 25.7 26.2 26.5 0.18"]}, "run_times": ["r²SCAN ground state, with core levels and field gradients, in VASP, 2 runs (173 to 174 atoms): 766 to 928 s each on 16 vCPUs (AMD EPYC).", "LAK ground state, with core levels and field gradients, in VASP (173 atoms): 713 s on 16 vCPUs (Intel Xeon).", "HSE06 ground state, with core levels and field gradients, in VASP (173 atoms): 4,627 s on 16 vCPUs (AMD EPYC)."]}